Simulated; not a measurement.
{"formula": "MgAs2O6", "space_group": "P6_3/mcm", "property": "refractive index and optical absorption", "method": {"name": "r²SCAN by independent particles, moved to HSE06's gap, without excitons, local fields, phonons or spin–orbit coupling", "program": "dft", "known_error": "In our tests on 54 crystals with direct gaps over 1.2 eV, it missed the refractive index measured below the gap by 3% on average, while Abbe numbers were about a quarter too high, and absorption near the edge was often only half the measured."}, "notes": ["Coordinates of k are in the reciprocal axes of the conventional cell.", "The remaining notes are on the crystal's structure and ground state.", "The gap in r²SCAN is typically 20 to 30% too narrow, by our tests."], "structure": {"cell": {"a": 4.751, "c": 9.483}, "sites": [["Mg", "2a", 0, 0, 0.25], ["As", "4d", "1/3", "2/3", 0], ["O", "12k", 0.363, 0, 0.1072]], "relaxed_in": "r²SCAN", "starting_structure": "a guess, made by putting other elements into another crystal's structure, and relaxing or resizing it with learned potentials"}, "values": {"refractive_index_at_long_wavelengths": 1.82, "electronic_permittivity": 3.3, "refractive_index_at_589_nm": 1.84, "refractive_index_at_589_nm_by_polarisation": {"across c": 1.86, "along c": 1.79}, "birefringence_at_long_wavelengths": 0.07, "birefringence_at_589_nm": 0.073, "abbe_number": 58, "onset_of_direct_absorption_at_1_per_μm_eV": 5.56, "onset_above_band_gap_eV": 0.42, "onset_of_direct_absorption_at_10_per_μm_eV": 6.28, "direct_absorption_at_589_nm_per_μm": 0, "efficiency_of_an_ideal_solar_cell_0.5_μm_thick_by_direct_absorption_percent": 0.0}, "ground_state": {"method": "r²SCAN", "program": "dft", "energy_above_hull_meV_per_atom": 47, "magnetic_order": "none"}, "notes_on_the_results": {"notes": ["Every transition is moved up by 1.24 eV, which makes the least direct gap 5.45 eV, as in HSE06. The band gap in HSE06 is 5.14 eV, and without phonons nothing is absorbed between the two.", "The transition across r²SCAN's least direct gap, at a point near k = (0.04, 0, 0), is weak: its Kane energy 2|p|²/m is 0.40 eV, as a mean over polarisations (0.00 across c and 1.2 along c). That is summed over the 2 transitions within about 0.03 eV of the lowest. The first transition at that point whose mean Kane energy is 1 eV or more lies 0.14 eV higher.", "Some polarisation reaches 1 per μm at 5.46 eV, and at 5.90 eV all of them do, a spread of 0.44 eV. By axis, it is first reached at 5.90 eV across c and 5.46 eV along c.", "Up to 12 eV, the mean ε₂, smoothed by 0.1 eV, has a peak of 2.1 at 8.4 eV.", "The onsets share the error of HSE06's gap. In our tests on crystals other than halides to which it gave 4 to 6 eV, HSE06 missed 14 measured band gaps by 0.4 eV on average, nearly always too narrow, and 28 edges of absorption by as much, either way.", "The remaining notes are on the crystal's structure and ground state.", "The crystal lies 47 meV per atom above another structure of this formula, one built by analogy with a form of CaAs₂O₆, in space group P-31m."]}, "run_times": {"this_property": ["HSE06 single point with band energies (18 atoms, 32 k-points, bands at 3 k-points): 16 s on 16 vCPUs (AMD EPYC).", "r²SCAN single point with independent-particle optics (18 atoms, 108 k-points, 121 bands, k·p interpolation between the k-points): 31 s on 4 vCPUs (AMD EPYC).", "r²SCAN single point with independent-particle optics (18 atoms, 108 k-points, 1 k-point for the optics, 29 empty bands): 9 s on 4 vCPUs (AMD EPYC).", "Together these used 6.9 vCPU-minutes."]}}